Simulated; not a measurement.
{"material": "Si₀.₈₁₂₅Ge₀.₁₅₆₂₅Sn₀.₀₃₁₂₅/Si on Si(001)", "family": "junctions of silicon, germanium and tin", "design": {"substrate": "Si", "face": "001", "first": "Si0.8125Ge0.15625Sn0.03125", "second": "Si"}, "junction": "Si₀.₈₁₂₅Ge₀.₁₅₆₂₅Sn₀.₀₃₁₂₅/Si on Si(001)", "substrate": "Si", "face": "001", "method": "VASP. Each layer is strained to the substrate's lattice and relaxed in r²SCAN+rVV10. Its band edges are HSE06's, plus the shift that spin–orbit coupling gives the valence edge in r²SCAN. A superlattice of the two, relaxed in r²SCAN, lines them up. An alloy's conduction edge is the centre of its lowest unfolded valley. Its valence edge comes from the centre of its cell's three top levels, split again by the standard three-band formula, with its parents' calculated splitting under this strain and the cell's own strength of spin–orbit coupling.", "check_against_measurements": {"summary": "Against 19 measured junctions on (001), the barrier for holes missed by 0.10 eV on average, which passed narrowly. Most were measured by only one laboratory each, 17 have pure silicon as one side, and only three differ in tin, by up to 10%. The four barriers for electrons all join silicon to alloys with at most 35% germanium, so those in germanium-rich or tin alloys are unchecked, as are junctions of germanium with its tin alloys, the (110) face and the gaps.", "properties": {"barrier for holes": {"bar": "met", "least_change_taken_as_resolved": "0.2 eV"}, "barrier for electrons": {"bar": "missed, with only four measured junctions against the six needed, though those were 0.05 eV off on average", "least_change_taken_as_resolved": "0.2 eV"}}}, "limits": "The atoms are at rest and the interfaces abrupt. Each layer is taken as coherent and uniform, whether or not it could be grown so. This method's gaps are mostly too small, by up to about 0.3 eV in cubic III–V compounds, 0.5 in cubic II–VI ones and 0.9 in ZnO, so it can close a narrow gap that is really open. Against the centre of the top levels in cells of 256 atoms, in r²SCAN without spin–orbit coupling, an alloy's valence edge was mostly within 0.04 eV, but up to 0.12 too low in alloys of very unlike anions, whose highest, partly localised level lay up to 0.18 above it. The small cell also mixes the valleys, so the conduction edge can lie 0.3 eV above the cell's lowest level, and is then uncertain by about 0.1.", "definition": "A barrier is the step in energy that a carrier meets in passing from the first layer into the second, as the mean of the superlattice's two interfaces. For electrons it is the second layer's conduction edge less the first's, and for holes the first layer's valence edge less the second's.", "barriers_eV": {"HSE06": {"electrons": -0.033, "holes": 0.266}, "HSE06 with spin–orbit coupling": {"electrons": -0.033, "holes": 0.297}}, "alignment_as_calculated": "of type II, with electrons in the second layer and holes in the first, whose edges lie 0.83 eV apart, though its smaller barrier is near enough to zero for the method's error to change the type", "first_layer": {"material": "Si0.8125Ge0.15625Sn0.03125", "cell": "one special quasirandom structure of 32 atoms", "unstrained_a_by_Vegards_law_A": 5.5, "mean_strain_in_plane_percent": -1.24, "strain_along_growth_axis_percent": 0.77, "mean_tensile_stress_in_plane_GPa": -2.1, "mean_bond_lengths_A": {"Ge–Ge": 2.418, "Ge–Sn": 2.546, "Si–Ge": 2.382, "Si–Si": 2.348, "Si–Sn": 2.509}, "band_gap_eV": {"HSE06": 0.905, "HSE06 with spin–orbit coupling": 0.858}, "HSE06_valleys_above_conduction_edge_eV": {"Δ": [0.0, 0.0, 0.16], "X": [0.1, 0.1, 0.23], "L": [0.93, 0.93, 0.93, 0.93], "Γ": [2.09]}, "splitting_of_top_two_valence_bands_from_its_parents_under_this_strain_eV": 0.065, "small_cells_own_highest_level_above_the_valence_edge_eV": 0.015, "structure_before_relaxing": {"cell_A": [[7.682, 0.0, 0.0], [0.0, 7.682, 0.0], [0.0, 0.0, 11.129]], "symbols": ["Si", "Si", "Si", "Si", "Si", "Si", "Si", "Ge", "Si", "Si", "Si", "Si", "Si", "Si", "Si", "Si", "Sn", "Si", "Si", "Ge", "Si", "Si", "Si", "Ge", "Si", "Si", "Si", "Si", "Si", "Ge", "Ge", "Si"], "positions_A": [[0.0, 0.0, 0.696], [1.92, 0.0, 2.087], [1.92, 1.92, 3.478], [0.0, 1.92, 4.869], [0.0, 0.0, 6.26], [1.92, 0.0, 7.651], [1.92, 1.92, 9.043], [0.0, 1.92, 10.434], [0.0, 3.841, 0.696], [1.92, 3.841, 2.087], [1.92, 5.762, 3.478], [0.0, 5.762, 4.869], [0.0, 3.841, 6.26], [1.92, 3.841, 7.651], [1.92, 5.762, 9.043], [0.0, 5.762, 10.434], [3.841, 0.0, 0.696], [5.762, 0.0, 2.087], [5.762, 1.92, 3.478], [3.841, 1.92, 4.869], [3.841, 0.0, 6.26], [5.762, 0.0, 7.651], [5.762, 1.92, 9.043], [3.841, 1.92, 10.434], [3.841, 3.841, 0.696], [5.762, 3.841, 2.087], [5.762, 5.762, 3.478], [3.841, 5.762, 4.869], [3.841, 3.841, 6.26], [5.762, 3.841, 7.651], [5.762, 5.762, 9.043], [3.841, 5.762, 10.434]]}, "structure_after_relaxing": {"cell_A": [[7.682, 0.0, 0.0], [0.0, 7.682, 0.0], [0.0, 0.0, 11.085]], "symbols": ["Si", "Si", "Si", "Si", "Si", "Si", "Si", "Ge", "Si", "Si", "Si", "Si", "Si", "Si", "Si", "Si", "Sn", "Si", "Si", "Ge", "Si", "Si", "Si", "Ge", "Si", "Si", "Si", "Si", "Si", "Ge", "Ge", "Si"], "positions_A": [[0.008, -0.025, 0.725], [1.803, -0.004, 2.191], [1.878, 1.94, 3.468], [0.007, 1.939, 4.867], [0.004, -0.0, 6.225], [1.916, -0.012, 7.615], [1.899, 1.935, 8.939], [0.004, 1.916, 10.4], [0.003, 3.863, 0.712], [1.916, 3.849, 2.083], [1.903, 5.745, 3.497], [0.004, 5.746, 4.871], [0.029, 3.844, 6.205], [1.898, 3.849, 7.59], [1.895, 5.742, 8.986], [0.028, 5.761, 10.423], [3.835, -0.015, 0.724], [5.88, -0.008, 2.186], [5.805, 1.943, 3.473], [3.835, 1.917, 4.839], [3.837, -0.023, 6.246], [5.766, 0.01, 7.595], [5.782, 1.913, 8.958], [3.838, 2.03, 10.292], [3.837, 3.861, 0.707], [5.766, 3.853, 2.079], [5.78, 5.742, 3.503], [3.837, 5.765, 4.848], [3.813, 3.864, 6.224], [5.784, 3.825, 7.566], [5.785, 5.767, 9.008], [3.812, 5.654, 10.318]]}}, "second_layer": {"material": "Si", "cell": "four atoms", "unstrained_a_by_Vegards_law_A": 5.432, "mean_strain_in_plane_percent": 0.0, "strain_along_growth_axis_percent": 0.0, "mean_tensile_stress_in_plane_GPa": 0.0, "mean_bond_lengths_A": {"Si–Si": 2.352}, "band_gap_eV": {"HSE06": 1.138, "HSE06 with spin–orbit coupling": 1.123}, "HSE06_valleys_above_conduction_edge_eV": {"Δ": [-0.0, -0.0, 0.0], "X": [0.15, 0.15, 0.15], "L": [1.1, 1.1, 1.1, 1.1], "Γ": [2.18]}, "r2SCAN_splitting_of_top_two_valence_bands_eV": 0.0, "structure_before_relaxing": {"cell_A": [[3.841, 0.0, 0.0], [0.0, 3.841, 0.0], [0.0, 0.0, 5.432]], "symbols": ["Si", "Si", "Si", "Si"], "positions_A": [[0.0, 0.0, 0.679], [1.92, 0.0, 2.037], [1.92, 1.92, 3.395], [0.0, 1.92, 4.753]]}, "structure_after_relaxing": {"cell_A": [[3.841, 0.0, 0.0], [0.0, 3.841, 0.0], [0.0, 0.0, 5.432]], "symbols": ["Si", "Si", "Si", "Si"], "positions_A": [[0.0, 0.0, 0.679], [1.92, 0.0, 2.037], [1.92, 1.92, 3.395], [0.0, 1.92, 4.753]]}}, "superlattice_before_relaxing": {"cell_A": [[7.682, 0.0, 0.0], [0.0, 7.682, 0.0], [0.0, 0.0, 32.924]], "symbols": ["Si", "Si", "Si", "Si", "Si", "Si", "Si", "Ge", "Si", "Si", "Si", "Si", "Si", "Si", "Si", "Si", "Sn", "Si", "Si", "Ge", "Si", "Si", "Si", "Ge", "Si", "Si", "Si", "Si", "Si", "Ge", "Ge", "Si", "Si", "Si", "Si", "Si", "Si", "Si", "Si", "Si", "Sn", "Si", "Si", "Ge", "Si", "Si", "Si", "Si", "Si", "Si", "Si", "Si", "Si", "Si", "Si", "Si", "Si", "Si", "Si", "Si", "Si", "Si", "Si", "Si", "Si", "Si", "Si", "Si", "Si", "Si", "Si", "Si", "Si", "Si", "Si", "Si", "Si", "Si", "Si", "Si", "Si", "Si", "Si", "Si", "Si", "Si", "Si", "Si", "Si", "Si", "Si", "Si", "Si", "Si", "Si", "Si"], "positions_A": [[0.008, 7.657, 0.725], [1.803, 7.678, 2.191], [1.878, 1.94, 3.468], [0.007, 1.939, 4.867], [0.004, 7.682, 6.225], [1.916, 7.67, 7.615], [1.899, 1.935, 8.939], [0.004, 1.916, 10.4], [0.003, 3.863, 0.712], [1.916, 3.849, 2.083], [1.903, 5.745, 3.497], [0.004, 5.746, 4.871], [0.029, 3.844, 6.205], [1.898, 3.849, 7.59], [1.895, 5.742, 8.986], [0.028, 5.761, 10.423], [3.835, 7.667, 0.724], [5.88, 7.674, 2.186], [5.805, 1.943, 3.473], [3.835, 1.917, 4.839], [3.837, 7.659, 6.246], [5.766, 0.01, 7.595], [5.782, 1.913, 8.958], [3.838, 2.03, 10.292], [3.837, 3.861, 0.707], [5.766, 3.853, 2.079], [5.78, 5.742, 3.503], [3.837, 5.765, 4.848], [3.813, 3.864, 6.224], [5.784, 3.825, 7.566], [5.785, 5.767, 9.008], [3.812, 5.654, 10.318], [0.008, 7.657, 11.81], [1.803, 7.678, 13.276], [1.878, 1.94, 14.554], [0.007, 1.939, 15.952], [0.003, 3.863, 11.797], [1.916, 3.849, 13.169], [1.903, 5.745, 14.583], [0.004, 5.746, 15.956], [3.835, 7.667, 11.81], [5.88, 7.674, 13.271], [5.805, 1.943, 14.558], [3.835, 1.917, 15.924], [3.837, 3.861, 11.792], [5.766, 3.853, 13.164], [5.78, 5.742, 14.588], [3.837, 5.765, 15.933], [0.0, 0.0, 17.307], [1.92, 0.0, 18.665], [1.92, 1.92, 20.023], [0.0, 1.92, 21.381], [0.0, 0.0, 22.739], [1.92, 0.0, 24.097], [1.92, 1.92, 25.455], [0.0, 1.92, 26.813], [0.0, 0.0, 28.171], [1.92, 0.0, 29.529], [1.92, 1.92, 30.887], [0.0, 1.92, 32.245], [0.0, 3.841, 17.307], [1.92, 3.841, 18.665], [1.92, 5.762, 20.023], [0.0, 5.762, 21.381], [0.0, 3.841, 22.739], [1.92, 3.841, 24.097], [1.92, 5.762, 25.455], [0.0, 5.762, 26.813], [0.0, 3.841, 28.171], [1.92, 3.841, 29.529], [1.92, 5.762, 30.887], [0.0, 5.762, 32.245], [3.841, 0.0, 17.307], [5.762, 0.0, 18.665], [5.762, 1.92, 20.023], [3.841, 1.92, 21.381], [3.841, 0.0, 22.739], [5.762, 0.0, 24.097], [5.762, 1.92, 25.455], [3.841, 1.92, 26.813], [3.841, 0.0, 28.171], [5.762, 0.0, 29.529], [5.762, 1.92, 30.887], [3.841, 1.92, 32.245], [3.841, 3.841, 17.307], [5.762, 3.841, 18.665], [5.762, 5.762, 20.023], [3.841, 5.762, 21.381], [3.841, 3.841, 22.739], [5.762, 3.841, 24.097], [5.762, 5.762, 25.455], [3.841, 5.762, 26.813], [3.841, 3.841, 28.171], [5.762, 3.841, 29.529], [5.762, 5.762, 30.887], [3.841, 5.762, 32.245]]}, "superlattice_after_relaxing": {"cell_A": [[7.682, 0.0, 0.0], [0.0, 7.682, 0.0], [0.0, 0.0, 32.924]], "symbols": ["Si", "Si", "Si", "Si", "Si", "Si", "Si", "Ge", "Si", "Si", "Si", "Si", "Si", "Si", "Si", "Si", "Sn", "Si", "Si", "Ge", "Si", "Si", "Si", "Ge", "Si", "Si", "Si", "Si", "Si", "Ge", "Ge", "Si", "Si", "Si", "Si", "Si", "Si", "Si", "Si", "Si", "Sn", "Si", "Si", "Ge", "Si", "Si", "Si", "Si", "Si", "Si", "Si", "Si", "Si", "Si", "Si", "Si", "Si", "Si", "Si", "Si", "Si", "Si", "Si", "Si", "Si", "Si", "Si", "Si", "Si", "Si", "Si", "Si", "Si", "Si", "Si", "Si", "Si", "Si", "Si", "Si", "Si", "Si", "Si", "Si", "Si", "Si", "Si", "Si", "Si", "Si", "Si", "Si", "Si", "Si", "Si", "Si"], "positions_A": [[-0.005, 7.675, 0.724], [1.804, 7.675, 2.18], [1.877, 1.934, 3.47], [0.011, 1.936, 4.876], [0.006, 7.68, 6.231], [1.917, 7.669, 7.619], [1.901, 1.934, 8.942], [0.005, 1.915, 10.401], [-0.002, 3.847, 0.726], [1.915, 3.846, 2.092], [1.902, 5.748, 3.497], [0.005, 5.747, 4.874], [0.031, 3.845, 6.211], [1.899, 3.851, 7.597], [1.897, 5.744, 8.991], [0.03, 5.764, 10.426], [3.846, 7.683, 0.716], [5.879, 7.678, 2.199], [5.805, 1.94, 3.492], [3.831, 1.915, 4.847], [3.836, 7.657, 6.251], [5.765, 0.01, 7.598], [5.781, 1.911, 8.962], [3.837, 2.025, 10.3], [3.842, 3.841, 0.723], [5.767, 3.844, 2.098], [5.78, 5.742, 3.508], [3.836, 5.766, 4.851], [3.811, 3.865, 6.227], [5.782, 3.826, 7.572], [5.783, 5.77, 9.014], [3.81, 5.659, 10.326], [0.013, 7.657, 11.815], [1.795, 7.679, 13.3], [1.872, 1.953, 14.567], [-0.004, 1.958, 15.964], [0.005, 3.864, 11.794], [1.914, 3.848, 13.166], [1.897, 5.733, 14.592], [-0.001, 5.727, 15.971], [3.83, 7.667, 11.829], [5.888, 7.673, 13.276], [5.811, 1.949, 14.55], [3.845, 1.923, 15.914], [3.836, 3.861, 11.792], [5.768, 3.854, 13.156], [5.786, 5.736, 14.586], [3.843, 5.759, 15.923], [-0.001, 0.002, 17.286], [1.917, -0.002, 18.653], [1.925, 1.916, 20.019], [0.0, 1.92, 21.375], [0.0, 0.002, 22.738], [1.925, 0.001, 24.09], [1.926, 1.916, 25.45], [0.0, 1.907, 26.795], [0.0, 0.0, 28.178], [1.919, 0.001, 29.545], [1.895, 1.945, 30.879], [-0.002, 1.925, 32.287], [-0.003, 3.842, 17.351], [1.93, 3.844, 18.677], [1.919, 5.767, 20.025], [0.001, 5.763, 21.385], [0.0, 3.839, 22.738], [1.922, 3.84, 24.096], [1.925, 5.767, 25.449], [0.0, 5.775, 26.795], [0.001, 3.841, 28.115], [1.888, 3.84, 29.495], [1.897, 5.738, 30.876], [-0.003, 5.756, 32.275], [3.842, -0.023, 17.302], [5.765, -0.003, 18.656], [5.757, 1.916, 20.021], [3.841, 1.917, 21.38], [3.841, 0.0, 22.735], [5.757, 0.001, 24.09], [5.756, 1.916, 25.45], [3.841, 1.919, 26.817], [3.841, 0.001, 28.182], [5.763, 0.001, 29.543], [5.787, 1.946, 30.876], [3.842, 2.041, 32.172], [3.843, 3.864, 17.31], [5.752, 3.845, 18.682], [5.762, 5.767, 20.029], [3.84, 5.766, 21.38], [3.841, 3.841, 22.735], [5.76, 3.841, 24.096], [5.757, 5.767, 25.449], [3.841, 5.763, 26.817], [3.84, 3.84, 28.175], [5.794, 3.84, 29.492], [5.785, 5.737, 30.872], [3.843, 5.642, 32.172]]}, "run_times": ["r²SCAN+rVV10 relaxation of a strained layer in VASP, 2 runs (4 to 32 atoms): 43 to 940 s each on 16 vCPUs (AMD EPYC, Intel Xeon).", "r²SCAN and HSE06 levels of a strained layer in VASP, 2 runs (4 to 32 atoms): 32 to 1,041 s each on 16 vCPUs (AMD EPYC, Intel Xeon).", "r²SCAN levels of a strained layer, without and with spin–orbit coupling, in VASP, 2 runs (4 to 32 atoms): 29 to 328 s each on 16 vCPUs (Intel Xeon).", "r²SCAN relaxation of the superlattice in VASP (96 atoms): 722 s on 60 vCPUs (AMD EPYC)."]}